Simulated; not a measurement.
{"formula": "CaGaAlSe4", "space_group": "P4/nbm", "property": "large polarons", "method": {"name": "r²SCAN+rVV10, by Fröhlich's model and Feynman's solution of it, from the band masses, the Born charges and the vibrations at Γ, with the response to a field in r²SCAN", "program": "dft", "known_error": "In our tests on six simple semiconductors and halides, the electrons' coupling lay within 20% of the value that follows from measurements in five (listed by Devreese, arXiv:cond-mat/0004497) and was half of it in CuCl (whose measured phonon we took from memory), and holes, edges of d or f bands and compounds of Pb, Bi or Po weren't tested."}, "notes": ["Spin–orbit coupling is left out. Where an edge is made of the levels of Se, other than s levels, it can change that carrier's mass severalfold, and the other values change with the mass.", "Masses are in electron masses, at the polar phonons' energy from each band edge, and α is the Fröhlich coupling. The model leaves out short-range forces, which can trap a carrier whatever its α.", "Here k is in the reciprocal vectors of the cell that is given.", "The remaining notes are on the crystal's structure and ground state.", "The gap in r²SCAN+rVV10 is typically 20 to 30% too narrow, by our tests."], "structure": {"origin_choice": 2, "cell": {"a": 7.474, "c": 6.202}, "sites": [["Ca", "2a", 0.25, 0.25, 0], ["Ga", "2c", 0.75, 0.25, 0], ["Al", "2d", 0.75, 0.25, 0.5], ["Se", "8m", 0.0757, 0.9243, 0.249]], "relaxed_in": "r²SCAN+rVV10", "starting_structure": "a calculated one, made by putting other elements into a structure from the Materials Project or the Crystallography Open Database and relaxing it with the learned potential PET-OMat"}, "values": {"electron_frohlich_coupling": 1.07, "electron_polaron_binding_meV": 32, "electron_polaron_mass_m_e": 0.42, "hole_frohlich_coupling": 1.53, "hole_polaron_binding_meV": 47, "hole_polaron_mass_m_e": 0.93, "mean_longitudinal_polar_phonon_meV": 30}, "ground_state": {"method": "r²SCAN+rVV10", "program": "dft", "energy_above_hull_meV_per_atom": 13, "magnetic_order": "none"}, "notes_on_the_results": {"notes": ["ε∞ is 5.80 and ε₀ is 11.0, and 1/ε∞ − 1/ε₀, as a mean over directions, is 0.0819. The longitudinal polar modes that screen most lie between 19 and 50 meV.", "Electrons, at Γ: the conductivity mass is 0.35, and α uses ⟨√m⟩² = 0.35. Summed over the polar modes, α is 1.07, and with a mean phonon of 30 meV the length √(ħ/2mω) is 19.1 Å. The polaron is bound by 32.0 meV, and its mass is 0.42. Another valley at a point near k = (0, 0, 0.49), 0.12 eV further from the gap, is left out.", "Holes, at a point near k = (0.26, 0.26, 0): the conductivity mass is 0.66, and α uses ⟨√m⟩² = 0.75. Summed over the polar modes, α is 1.53, and with a mean phonon of 30 meV the length √(ħ/2mω) is 13.0 Å. The polaron is bound by 46.6 meV, and its mass is 0.93. With the band's anisotropy, the coupling is taken to add to the polaron's mass as α = 1.83 would in a round band. By direction and band, the masses run from about 0.34 to 1.3 or more, so one mass stands for them only roughly."]}, "run_times": {"this_property": ["r²SCAN+rVV10 finite-difference Γ-point phonons with their ground state (14 atoms, 48 k-points): 76 s on 16 vCPUs (Intel Xeon).", "r²SCAN DFPT permittivity and Born charges with their ground state (14 atoms, 48 k-points, further k-points of its own for the field's response): 34 s on 16 vCPUs (AMD EPYC).", "r²SCAN+rVV10 single point with band energies, 2 runs (14 atoms, 36 k-points): 12 s (bands at 49 k-points) and 18 s (bands at 92 k-points) on 16 vCPUs (Intel Xeon).", "r²SCAN+rVV10 single point with band energies, 4 runs (14 atoms, 36 k-points): from 9 s (bands at 3 k-points) to 16 s (bands at 6 k-points) on 4 vCPUs (Intel Xeon), summing to 51 s.", "Together these used 41 vCPU-minutes."]}}